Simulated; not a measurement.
{"formula": "C12H12CuN2O6", "space_group": "Cc", "property": "magnetic ordering temperature, exchange couplings and magnons", "method": {"name": "r²SCAN+rVV10 fit to collinear orders' energies, with a classical Monte Carlo", "program": "The DFT code and UppASD 6.0.2", "known_error": "Our tests had too few crystals with such spins to give its error."}, "notes": ["These values belong to the calculated collinear order, which may well not be the real one, and another order would have others.", "The couplings are from the energies of collinear orders, with the relaxed crystal held. 13 runs were made, in cells of up to 132 atoms. The k-meshes have 8 to 20 points.", "This fit gave KCuF₃ five times its measured temperature, so with spins on Cu its temperatures may be far too high.", "The Curie–Weiss temperature is much rougher than an ordering temperature, and can have the wrong sign where couplings compete.", "A coupling's neighbours are the number of such pairs that an atom of its first site has, on average.", "With the same couplings, quantum spins S would have mean-field and Curie–Weiss temperatures (S + 1)/S times as large as these classical ones.", "The remaining notes are on the crystal's structure and ground state.", "r²SCAN binds monovalent Cu in oxides too weakly against divalent Cu and the metal, by about 0.1 eV for each Cu atom in our test against measurement. So it makes Cu₂O unstable against CuO and Cu, though the real one is stable.", "Without a U, the gap in r²SCAN+rVV10 of a compound with moments on an open d shell can be several times too narrow.", "r²SCAN+rVV10 can choose the wrong magnetic order, or give one to a crystal that really has none."], "caution": "Some of these results are doubtful; see the notes after them.", "values": {"neel_temperature_K": 0.64, "mean_field_temperature_K": 0.88, "curie_weiss_temperature_K": -0.59, "model_keeps_the_order": true, "magnon_bandwidth_meV": 0.53, "mean_spins_with_what_they_induce_μB": {"Cu": 1.0}, "chief_couplings": [{"pair": "Cu–Cu", "distance_Å": 4.82, "neighbours": 2, "spins": "parallel", "J_meV": 0.02}, {"pair": "Cu–Cu", "distance_Å": 7.83, "neighbours": 2, "spins": "opposed", "J_meV": -0.02}, {"pair": "Cu–Cu", "distance_Å": 8.85, "neighbours": 2, "spins": "opposed", "J_meV": -0.02}, {"pair": "Cu–Cu", "distance_Å": 8.89, "neighbours": 2, "spins": "opposed", "J_meV": -0.06}, {"pair": "Cu–Cu", "distance_Å": 9.15, "neighbours": 2, "spins": "opposed", "J_meV": 0.0}]}, "structure": {"cell": {"a": 4.819, "b": 25.179, "c": 10.649, "beta": 96.13}, "sites": [["N", "4a", 0, 0.0564, 0], ["N", "4a", 0.1851, 0.3246, 0.2805], ["H", "4a", 0.0426, 0.463, 0.7205], ["H", "4a", 0.2049, 0.3669, 0.784], ["H", "4a", 0.1995, 0.4983, 0.4351], ["H", "4a", 0.2347, 0.2755, 0.8062], ["H", "4a", 0.2943, 0.1363, 0.5688], ["H", "4a", 0.2994, 0.2522, 0.0278], ["H", "4a", 0.3233, 0.105, 0.0742], ["H", "4a", 0.422, 0.1362, 0.4413], ["H", "4a", 0.4071, 0.3731, 0.9067], ["H", "4a", 0.3855, 0.4303, 0.0806], ["H", "4a", 0.405, 0.1908, 0.9094], ["H", "4a", 0.4477, 0.335, 0.1427], ["Cu", "4a", 0.3384, 0.3859, 0.3845], ["C", "4a", 0.0059, 0.2314, 0.1588], ["C", "4a", 0.2079, 0.263, 0.1124], ["C", "4a", 0.2304, 0.0223, 0.662], ["C", "4a", 0.232, 0.0659, 0.0785], ["C", "4a", 0.2916, 0.3093, 0.1756], ["C", "4a", 0.3525, 0.0666, 0.7452], ["C", "4a", 0.354, 0.0276, 0.1599], ["C", "4a", 0.3825, 0.4919, 0.5011], ["C", "4a", 0.3954, 0.2523, 0.7681], ["C", "4a", 0.3984, 0.3179, 0.59], ["C", "4a", 0.4892, 0.4683, 0.0815], ["C", "4a", 0.4902, 0.2057, 0.8262], ["O", "4a", 0.0212, 0.1699, 0.9937], ["O", "4a", 0.1073, 0.4392, 0.2882], ["O", "4a", 0.2029, 0.1057, 0.7632], ["O", "4a", 0.1987, 0.3426, 0.6268], ["O", "4a", 0.2169, 0.3812, 0.8698], ["O", "4a", 0.2513, 0.145, 0.4806]], "relaxed_in": "r²SCAN+rVV10", "starting_structure": "a measured one from the Crystallography Open Database"}, "ground_state": {"method": "r²SCAN+rVV10", "program": "dft", "energy_above_hull_meV_per_atom": 203, "magnetic_order": "antiferromagnetic", "kind_of_order_is_decided_in_this_method": false}, "notes_on_the_results": {"notes": ["They are fitted to E = −Σ J e·e over pairs of unit vectors, so a positive J favours parallel spins. There are 5 couplings, out to 9.2 Å, which take in those of longer bonds. The fit misses the energies by 0.00 meV per spin, where those energies span 0.19 meV per spin.", "All of one atom's couplings add up to: Cu +0.23 meV. In such a sum each counts as positive where it favours this order. In the model, parallel spins lie 0.19 meV per spin above this order, with the structure held.", "In the model this order is stable against every small turn, so no spiral, canting or other order lies lower.", "The order's stiffness depends on distant couplings, which stand in for all longer ones, so the Monte Carlo's figure is rough.", "The magnons are from linear spin-wave theory without anisotropy, and long waves travel at 0.35 km/s in the fastest direction and 0.15 in the slowest. But the long waves depend too much on distant couplings for that to be given as a value.", "The remaining notes are on the crystal's structure and ground state.", "Its volume ends 5% smaller than in the measured structure from which it began.", "The magnetic order is undecided, since the lowest states are too close to rank with confidence.", "The gap depends on the order: in r²SCAN+rVV10 and on the same k-points, another state, with a net moment of 1.0 μB per formula unit, has a gap that is 0.07 eV narrower."]}, "run_times": {"this_property": ["r²SCAN+rVV10 single point, 13 runs (spin-polarised): from 25 s (66 atoms, 20 k-points) to 74 s (132 atoms, 12 k-points) on 16 vCPUs, summing to 9.3 min.", "UppASD, classical Heisenberg Monte Carlo temperature scan with the model's ground state and spin waves (2 spins and 10 couplings per cell, supercells of some thousands of spins): 19 s on 16 vCPUs (AMD EPYC).", "Together these used 2.6 vCPU-hours."]}}